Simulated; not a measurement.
{"formula": "Ca2LaNi4In2", "space_group": "C2/m", "property": "Bader charges", "method": {"name": "r²SCAN, with Bader's analysis of the density", "program": "our DFT code", "known_error": "In our tests on over 100 crystals, our DFT code's and VASP's mean charges of an element differed by 0.01 e in the median, and by about 0.3 e at most, in perchlorates, where our DFT code's match a calculation with all the electrons."}, "notes": ["Sites are numbered by element in the order of the structure's list, and are given only where an element's atoms differ by 0.05 e or more.", "A Bader charge is not an oxidation state: in a salt it's usually smaller, and in an alloy it also counts how the atoms share the space.", "Our own script averages the atoms' charges, and gives any maximum of the density on a bond between two like atoms of a non-metal or metalloid to those atoms.", "Electrons between the atoms, as in an electride, count as an atom's unless the density has a maximum there."], "values": {"mean_charges_e": {"Ca": 1.31, "La": 1.36, "Ni": -0.8, "In": -0.39}, "charges_of_unlike_sites_e": {"Ni1": -0.92, "Ni2": -0.68}, "mean_basin_volumes_Å3": {"Ca": 14.3, "La": 24.2, "Ni": 20.0, "In": 25.7}}, "structure": {"cell": {"a": 10.064, "b": 4.379, "c": 8.434, "beta": 97.6}, "sites": [["Ca", "4i", 0.3687, 0, 0.6128], ["La", "2a", 0, 0, 0], ["Ni", "4i", 0.0754, 0, 0.6295], ["Ni", "4i", 0.2547, 0, 0.9192], ["In", "4i", 0.325, 0, 0.2276]], "relaxed_in": "r²SCAN", "starting_structure": "a calculated one from the Open Quantum Materials Database"}, "ground_state": {"method": "r²SCAN", "program": "our DFT code", "energy_above_hull_meV_per_atom": 95, "magnetic_order": "none"}, "run_times": {"this_property": ["Our DFT code, r²SCAN single point with Bader charges (9 atoms, 480 k-points): 18 s on 16 vCPUs (AMD EPYC)."]}}